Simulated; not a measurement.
{"film": "amorphous In–Ga–Zn oxide (In:Ga:Zn = 1:4:1)", "defect": "an oxygen vacancy", "method": "Plane-wave PAW DFT in VASP 6.6.1, with the potentials In_d, Ga_d_GW, Zn, O and H, at 450 eV, in a periodic amorphous cell of about 72 metal atoms, made self-consistent at the one k-point (¼, ¼, ¼). Each run begins with a rough one in PBEsol, which in a charged cell gives a BRMIX warning, as it starts from neutral atoms. Every run is a single point at a structure that r²SCAN relaxed in our DFT code, in a cell that a learned potential had quenched. A defect's structure is a minimum from a search about one site. It needn't be the lowest there, nor its charge the stable one. The cell has one defect for about 100 O, and a uniform background cancels any charge. Its O are matched to the perfect film's by the least movement, which also names any vacant site, and a distance from the defect is from the nearest of that site and its H. r²SCAN and LAK are meta-GGAs, and HSE06 is a screened hybrid. A shift is a core electron's binding energy, as XPS sees it, less its element's mean in the perfect cell. An initial-state shift has no hole, and is that of the depth of r²SCAN's 1s level, for the metals too. A shift with the hole comes from the cost in total energy of taking an electron from one atom's O 1s, In 3d, Ga 2p or Zn 2p shell and out of the cell, while the valence electrons relax, without spin, and the atoms and the other core electrons are held. That cost less the 1s level's depth is set against its mean over eight O, or two atoms of that metal, drawn at random from the perfect cell, and the difference is added to the initial-state shift. A defect's cell is aligned with the perfect one on the levels of the half of the atoms that lie furthest from the defect. The atoms described are any hydroxyl's O, the nearest metal to any H on metal and, where electrons are trapped, the nearby metal or pair of metals whose spheres gain most s electrons in r²SCAN. Beside an H, those must also match the metals that hold the electrons in our DFT code. If that leaves no O or no metal, the most changed one is added, which is that within 4 Å whose 1s level the defect moves most, up or down. In, Ga and Zn count as bonded to O within 2.65, 2.35 and 2.5 Å, and to H within 2.45, 2.2 and 2.25, and H to O within 1.3.", "film's_making": "The film is modelled by 8 cubic, periodic and stoichiometric cells of 174 atoms, with no surface and no hydrogen of their own. A learned potential cooled each from a melt, at 10 K/ps from 1,900 to 700 K, at no pressure. r²SCAN relaxed the cells to zero pressure, though a cube keeps a shear stress of about 1 GPa, and aged them: it put a vacancy (neutral, and +2) or a proton at each O, or a hydride beside each metal atom, relaxed, undid that and relaxed again, and kept any form that was over 0.04 eV lower with no O–O or metal–metal bond. A wider search can still find lower ones. A sputtered or ALD film isn't made so, and its structure may differ.", "known_errors": "An initial-state shift can have the wrong sign beside a defect: in our first 450 or so defects, r²SCAN's hole added 0.4 to 1.0 eV at a hydroxyl, and took 0.3 to 1.0 eV from a metal with trapped electrons, 0.2 ± 0.1 from a hydride's metal and 0.1 ± 0.2 from an O beside a vacancy. Beside a charged defect that was alone, with no free carriers, the shifts would be roughly 0.2 eV higher for each positive charge and lower for each negative one, which can be 100% of them, and that isn't added. The few drawn atoms leave the zero of the shifts with a hole unsure by about 0.04 eV, or 8% of a shift of 0.5 eV. In five defects' cells, a cutoff of 600 eV or four k-points moved r²SCAN's shifts by at most 0.01 eV, or 2% of their mean size. Between gases, such shifts were within about 5% of those of PySCF with all electrons, though each metal had only two or three gases. No larger cell was tried, and no second code has repeated a film.", "lab_check": "Against hydroxyls' measured O 1s shifts in eight crystalline hydroxides and oxyhydroxides, r²SCAN's were 14% (0.16 eV) off on average, mostly too small, which passes our bar of 25%. LAK's and HSE06's were 12% off. In amorphous InGaZnO₄, ZnGa₂O₄ and ZnAl₂O₄, seven separations of O 1s from a metal's line, less the same in that metal's own oxide, were 92% (0.23 eV) off in r²SCAN, which misses that bar, though the sources themselves scatter by 0.1 to 0.3 eV. The shifts of metal–metal bonds in GaSe and InSe had the right sign and were 33% too small, but are too few for a test. No shift at a vacancy or a hydride was checked.", "series": "XPS shifts: oxygen vacancies in amorphous In–Ga–Zn oxide (In:Ga:Zn = 1:4:1)", "cell": {"name": "cell 1, site 95", "atoms_with_no_defect": "In12 Ga48 Zn12 O102", "side_Å": 12.91, "film's_density_g/cm³": 5.53}, "charge": "+2", "metals_about_the_vacant_site_in_the_perfect_film": "Ga3", "atoms_within_4_Å_of_the_defect_or_described_below,_by_their_numbers_in_this_cell,_xyz_in_Å": "the vacant site: 0.00 0.00 0.00; O 149: 0.85 1.27 1.05; Ga 44: -1.02 1.61 0.61; Ga 18: 1.39 -0.49 1.43; Ga 50: 0.98 -0.70 -1.84; O 152: 2.04 -0.83 -0.25; O 167: -0.16 -2.09 -1.61; O 89: -2.53 0.80 0.04; O 136: -0.16 0.40 -2.82; Ga 37: -0.65 -2.81 0.01; O 154: -1.94 -2.10 1.07; O 122: 0.34 -1.17 2.86; O 166: -1.14 1.56 2.47; O 102: 0.91 -3.08 0.97; Ga 27: 0.62 2.12 2.74; O 111: -0.92 3.41 0.21; O 150: 2.01 1.79 -2.54; Ga 15: -1.84 -0.21 -3.31; O 88: 2.84 -0.46 2.59; O 79: 2.56 -0.92 -2.82", "about_this_form": ["The film doesn't go back once this defect is undone, so its changes include a lasting rearrangement."], "atoms": [{"line": "O 1s of atom 152", "is": "the most changed O within 4 Å", "neighbours_(and_how_many_O_each_metal_has)": "Ga at 1.83 Å (4 O), Ga at 1.89 Å (4 O), Ga at 1.92 Å (4 O)", "from_the_defect_Å": 2.22, "in_the_perfect_film": "Ga at 1.79 Å (4 O), Ga at 1.84 Å (5 O), Ga at 2.08 Å (6 O)", "moved_from_there_Å": 0.37, "initial-state_shift_in_r²SCAN_eV": 0.79, "of_which_the_change_from_the_perfect_film_eV": 1.2, "shift_with_the_hole_eV": {"r²SCAN": 0.88, "LAK": 0.87, "HSE06": 0.92}}, {"line": "Ga 2p of atom 50", "is": "the most changed metal within 4 Å", "neighbours": "O at 1.82, 1.86, 1.86 and 1.92 Å; nearest metal Ga at 3.06 Å", "from_the_defect_Å": 2.2, "in_the_perfect_film": "O at 1.91, 1.93, 1.94, 1.98, 2.08 and 2.16 Å; nearest metal Ga at 2.89 Å", "moved_from_there_Å": 0.38, "initial-state_shift_in_r²SCAN_eV": 0.52, "of_which_the_change_from_the_perfect_film_eV": 0.85, "shift_with_the_hole_eV": {"r²SCAN": 0.53, "LAK": 0.52, "HSE06": 0.58}}], "other_atoms_within_4_Å": {"columns": "the atom (and its neighbours), its distance from the defect in Å, its initial-state shift in r²SCAN, and the change in that from the perfect film, in eV", "rows": ["O 149 (Ga3) 1.85 0.75 0.24", "Ga 44 (4 O) 2.00 0.34 0.62", "Ga 18 (4 O, was 5 O) 2.05 0.61 0.50", "O 167 (Ga2Zn) 2.64 -0.13 0.53", "O 89 (InGaZn) 2.66 -0.05 0.40", "O 136 (Ga3) 2.85 0.40 0.34", "Ga 37 (4 O) 2.88 -0.21 0.14", "O 154 (InGaZn) 3.06 -0.03 0.18", "O 122 (InGa2) 3.11 0.34 0.42", "O 166 (Ga3) 3.13 -0.07 -0.30", "O 102 (Ga3) 3.35 0.48 0.28", "Ga 27 (4 O) 3.52 0.76 0.24", "O 111 (InGaZn2) 3.54 0.24 0.38", "O 150 (Ga3) 3.70 0.13 -0.08", "Ga 15 (4 O) 3.79 0.17 0.16", "O 88 (InGa3) 3.87 0.39 0.28", "O 79 (InGa2) 3.92 0.66 0.82"]}, "initial-state_shifts_in_r²SCAN_of_the_cell's_101_O": {"mean_change_from_the_perfect_film_of_the_13_within_4_Å_eV": 0.36, "greatest_eV": {"here": 1.36, "at_the_same_sites_in_the_perfect_film": 1.32}, "number_over_+0.8_eV": {"here": 3, "at_the_same_sites_in_the_perfect_film": 2}}, "rough_addition_to_the_shifts_beside_the_defect_if_it_were_alone,_with_no_background_or_free_carriers,_as_a_point_charge_in_the_film's_calculated_static_permittivity_eV": 0.43, "mean_seconds_for_one_hole_on_16_vCPUs,_with_the_last_two_starting_from_r²SCAN's_orbitals": {"the start in PBEsol": 320, "r²SCAN": 468, "LAK": 426, "HSE06": 3136}, "run_times": ["r²SCAN ground state, with core levels and field gradients, in VASP, 2 runs (173 to 174 atoms): 453 to 772 s each on 16 vCPUs (AMD EPYC, Intel Xeon).", "single points with a core hole in r²SCAN, then LAK, then HSE06, in VASP, 2 runs (173 atoms): 3,949 to 4,752 s each on 16 vCPUs (AMD EPYC, Intel Xeon).", "LAK ground state, with core levels and field gradients, in VASP (173 atoms): 1,231 s on 16 vCPUs (AMD EPYC).", "HSE06 ground state, with core levels and field gradients, in VASP (173 atoms): 3,571 s on 16 vCPUs (AMD EPYC)."]}